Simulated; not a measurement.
{"series": "Cu(iPr-amd)* → Cu(CH3CH(CH2)NC(CH3)NCH(CH3)CH3)* + H* (iPr-amd is N,N'-diisopropylacetamidinate, C8H17N2) on θ-CuAl₂(001)", "what_changes": "the layer that covers the face", "about": "These values are gathered from the members' own records, and the series may have further members that aren't given here. A pair of members is compared in the methods that have both. The methods disagree on it if two put it in opposite orders, each by more than any stated margin, and it's otherwise too close to tell if one is within that margin. Signs are counted likewise. A percentage is null where the mean size is within the margin. Agreement between methods doesn't show that they're right.", "quantities": [{"quantity": "the top above the free molecule, in eV", "methods_and_checks": ["Plane-wave PAW DFT. rev-vdW-DF2 made the structures and vibrations, from starts that learned potentials proposed, and r²SCAN+rVV10, optB88-vdW and RPBE are single points on those structures. optB88-vdW is close kin to rev-vdW-DF2, so their agreement shows little. RPBE has no dispersion, so it binds large fragments too weakly, to the slab and to each other. A star marks what is adsorbed. Energies are electronic, with no zero-point energy unless they say so. PET-MAD ran with D3 dispersion. A covered cell keeps its whole layer, and no barrier to getting through that is counted. Against 15 barriers of small molecules on Ru, Rh, Ir and NiAl, derived from measurements (three are those of functionals that match molecular beams, one of them RPBE), the mean absolute error was 0.41 eV (46% of the mean size) in rev-vdW-DF2, 0.50 (55%) in r²SCAN+rVV10, 0.35 (39%) in optB88-vdW and 0.16 (18%) in RPBE. On average rev-vdW-DF2 put the 7 from the gas 0.56 eV (77%) too low, the 5 splittings on the surface 0.29 eV (31%) too low and the 3 recombinations 0.28 eV (22%) too high. In rev-vdW-DF2, 29 differences between them of over 0.2 eV (0.87 on average) were 58% off, and 86% had the right sign. So rev-vdW-DF2 missed our pass mark (0.2 eV and 25%, with differences under 50% off and 85% right in sign). RPBE met it. Trends between faces are barely tested. No measured case had a halogen, a precursor or a large ligand, or was on Mo or a silicide. That check is of clean faces. Among spectators only two values were checked, water's binding among O on Ru and CO's barrier to burning among O on Rh (with 0.44 of a layer, against the measured 0.5), and the mean absolute error was 0.18 eV (20% of the mean size) in rev-vdW-DF2, 0.33 (37%) in r²SCAN+rVV10, 0.18 (21%) in optB88-vdW and 0.27 (30%) in RPBE. These are too few for a pass."], "members": [{"member": "none", "rev-vdW-DF2": -2.87, "r²SCAN+rVV10": -3.21, "optB88-vdW": -2.92, "RPBE": -1.28}, {"member": "iPr-amd*, 1 in the cell, or 0.5 a nm² (iPr-amd is N,N'-diisopropylacetamidinate, C8H17N2)", "note": "Its own record lists doubts.", "rev-vdW-DF2": -2.8, "r²SCAN+rVV10": -3.12, "optB88-vdW": -2.96, "RPBE": -0.56}, {"member": "iPr-amd*, 2 in the cell, or 1.1 a nm² (iPr-amd is N,N'-diisopropylacetamidinate, C8H17N2)", "rev-vdW-DF2": -2.82, "r²SCAN+rVV10": -3.14, "optB88-vdW": -3.01, "RPBE": -0.53}, {"member": "CH3CH(CH2)CH3*, 5 in the cell, or 2.7 a nm² (CH3CH(CH2)CH3 is isobutyl, C4H9)", "note": "Its own record lists doubts.", "rev-vdW-DF2": -2.67, "r²SCAN+rVV10": -3.07, "optB88-vdW": -2.87, "RPBE": 0.06}, {"member": "CH3*, 7 in the cell, or 3.8 a nm²", "note": "Its own record lists doubts.", "rev-vdW-DF2": -2.74, "r²SCAN+rVV10": -3.15, "optB88-vdW": -2.82, "RPBE": -0.69}, {"member": "C2H5*, 10 in the cell, or 5.5 a nm²", "note": "Its own record lists doubts. ", "rev-vdW-DF2": -0.32, "r²SCAN+rVV10": -0.99, "optB88-vdW": -0.51, "RPBE": 3.04}, {"member": "CH3*, 12 in the cell, or 6.6 a nm²", "note": "Its own record lists doubts. ", "rev-vdW-DF2": -1.47, "r²SCAN+rVV10": -1.88, "optB88-vdW": -1.57, "RPBE": 1.61}, {"member": "Al*, 29 in the cell, or 15.9 a nm²", "note": "Its own record lists doubts.", "rev-vdW-DF2": -2.63, "r²SCAN+rVV10": -3.24, "optB88-vdW": -2.63, "RPBE": -1.04}, {"member": "H*, 30 in the cell, or 16.4 a nm²", "note": "Its own record lists doubts. ", "rev-vdW-DF2": -2.28, "r²SCAN+rVV10": -2.56, "optB88-vdW": -2.34, "RPBE": -0.15}, {"member": "Cu*, 40 in the cell, or 21.9 a nm²", "note": "Its own record lists doubts. ", "rev-vdW-DF2": -3.16, "r²SCAN+rVV10": -4.14, "optB88-vdW": -3.12, "RPBE": -0.78}], "agreement": {"margin": 0.05, "all methods but RPBE": {"on_each_member's_sign": {"agree": 10, "disagree": 0}, "on_each_pair's_order": {"agree": 32, "disagree": 5, "too_close_to_tell": 8}}, "all methods": {"on_each_member's_sign": {"agree": 7, "disagree": 3}, "on_each_pair's_order": {"agree": 29, "disagree": 10, "too_close_to_tell": 6}}, "r²SCAN+rVV10 against rev-vdW-DF2": {"on_each_member's_sign": {"agree": 10, "disagree": 0}, "on_each_pair's_order": {"agree": 35, "disagree": 3, "too_close_to_tell": 7}, "mean_difference": -0.474, "mean_absolute_difference_as_percent_of_the_mean_size": 19.9, "mean_absolute_difference_in_changes_between_members_as_percent_of_their_mean_size": 27.0}, "optB88-vdW against rev-vdW-DF2": {"on_each_member's_sign": {"agree": 10, "disagree": 0}, "on_each_pair's_order": {"agree": 39, "disagree": 0, "too_close_to_tell": 6}, "mean_difference": -0.099, "mean_absolute_difference_as_percent_of_the_mean_size": 4.5, "mean_absolute_difference_in_changes_between_members_as_percent_of_their_mean_size": 11.7}, "RPBE against rev-vdW-DF2": {"on_each_member's_sign": {"agree": 7, "disagree": 3}, "on_each_pair's_order": {"agree": 34, "disagree": 8, "too_close_to_tell": 3}, "mean_difference": 2.34, "mean_absolute_difference_as_percent_of_the_mean_size": 98.7, "mean_absolute_difference_in_changes_between_members_as_percent_of_their_mean_size": 79.1}}}]}